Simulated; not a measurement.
{"formula": "Ta2VSe2S4", "space_group": "Cm", "property": "magnetic ground state among collinear orders", "method": {"name": "r²SCAN+rVV10", "program": "dft", "known_error": "On insulators without a U in our tests, it told rightly whether a magnet has a net moment or is an antiferromagnet in 124 of 135, missed measured ordered moments by 0.4 μB on average, and gave an order to 9 of 22 that really have none. Its competing phases and elements may have used any of our builds. Put on one zero, their energies agreed within 0.13 meV per atom in nine of ten, but about one magnetic run in fifty ended in another state."}, "notes": ["The moments are spins alone, and a site's is that within a sphere whose radius is about 0.4 of its atom's shortest bond.", "A label such as S2 counts that element's sites, in the structure's order.", "The values with spin–orbit coupling rest on a further run, with no atom moved and the spins started along c. All the others leave it out.", "Without a U, the gap in r²SCAN+rVV10 of a compound with moments on an open d shell can be several times too narrow."], "caution": "Some of these results are doubtful; see the notes after them.", "values": {"magnetic_order": "antiferromagnetic", "kind_of_order_is_decided_in_this_method": true, "net_moment_μB_per_formula_unit": 0.0, "site_moments_μB": {"Ta": [0.09, -0.09], "V": [1.45, -1.45], "Se": [0.04, -0.04], "S2": [0.03, -0.03]}, "with_spin_orbit": {"sizes_of_spin_moments_μB": {"V": 1.45}}, "without_it_on_the_same_k_points": {"sizes_of_spin_moments_μB": {"V": 1.45}}, "list_of_orders": [{"order": "the ground state's order (spins opposed in 2/3 of the V–V pairs at 5.79 Å, none at 6.58 Å and half at 7.38 Å)", "energy_meV_per_magnetic_atom": -31}, {"order": "spins opposed in 2/3 of the V–V pairs at 5.79 Å, half at 6.58 Å and none at 7.38 Å", "energy_meV_per_magnetic_atom": -30}, {"order": "spins opposed in 2/3 of the V–V pairs at 5.79 Å, half at 6.58 Å and half at 7.38 Å", "energy_meV_per_magnetic_atom": -27}, {"order": "spins opposed in 2/3 of the V–V pairs at 5.79 Å, none at 6.58 Å and none at 7.38 Å", "energy_meV_per_magnetic_atom": -27}, {"order": "parallel spins", "energy_meV_per_magnetic_atom": 0}]}, "structure": {"cell": {"a": 5.779, "b": 10.02, "c": 6.564, "beta": 107.03}, "sites": [["Ta", "4b", 0, 0.1649, 0], ["V", "2a", 0.4948, 0, 0.0025], ["Se", "4b", 0.2522, 0.3353, 0.2703], ["S", "2a", 0.0881, 0, 0.7565], ["S", "2a", 0.2492, 0, 0.2441], ["S", "4b", 0.0836, 0.3358, 0.7646]], "relaxed_in": "r²SCAN+rVV10", "starting_structure": "a calculated one, made by putting other elements into a structure from the Materials Project or the Crystallography Open Database and relaxing it with the learned potential PET-OMat"}, "ground_state": {"method": "r²SCAN+rVV10", "program": "dft", "energy_above_hull_meV_per_atom": 30}, "notes_on_the_results": {"notes": ["By their coarse meshes of k-points, the list's energies can be several meV off.", "The crystal's relaxation moved far from the starting structure.", "Spins are opposed in 2/3 of the V–V pairs at 5.78 Å and in none at 6.56 Å.", "This is the lowest state found from 14 collinear starts. The list's distances and energies, per V, are from rougher runs with fewer k-points, on the structure relaxed from parallel spins. With the two compared states relaxed and with the full k-points, this state lies 33 meV per V below parallel spins. The list leaves out further states, from −27 up.", "By our own fit to the orders' energies, the V–V pairs at 5.79 Å favour opposed spins, yet this order has 1/3 of them parallel. So a non-collinear order, which this search leaves out, is likely to be lower."]}}